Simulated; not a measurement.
{"formula": "Rb4SnSiTe6", "space_group": "P1", "property": "relaxed structure and formation energy", "method": {"name": "r²SCAN+rVV10", "program": "dft"}, "notes": ["The values with spin–orbit coupling rest on a further run, with no atom moved. All the others leave it out.", "The hull is built from a list of measured and predicted phases of these elements, in the same method. Most of those were relaxed by a learned potential and then loosely by DFT, which in a few left the potential's cell as it was.", "A label such as Rb1 counts that element's sites, in the structure's order.", "Our list of phases has no other structure of this formula, so none was compared.", "The gap in r²SCAN+rVV10 is typically 20 to 30% too narrow, by our tests."], "values": {"formation_energy_eV_per_atom": -0.807, "energy_above_hull_meV_per_atom": 18, "cohesive_energy_eV_per_atom": 3.03, "band_gap_eV": 1.37, "gap_is_direct": false, "least_direct_gap_eV": 1.48, "density_g_per_cm3": 4.2, "volume_Å3_per_atom": 41.34, "magnetic_order": "none", "formation_energy_with_spin_orbit_eV_per_atom": -0.804, "band_gap_with_spin_orbit_eV": 1.27, "least_direct_gap_with_spin_orbit_eV": 1.38, "dimensions_of_bonding": 3, "is_polar": true, "nearest_neighbours_Å": {"Si–Te": 2.47, "Sn–Te": 2.69, "Rb–Te": 3.61}, "neighbours": {"Rb1": "7 Te at 3.64 to 4.12 Å [1 more Te at 4.72 Å]", "Rb2": "6 Te at 3.61 to 3.79 Å [RbTe₆ octahedron, angles 72 to 117°; 1 more Te at 4.52 Å]", "Rb3 and Rb4": "7 Te at 3.62 to 4.20 Å [more Te from 4.67 Å]", "Sn": "4 Te (2 at 2.69, 1 at 2.82 and 1 at 2.83 Å) [SnTe₄ tetrahedron, angles 88 to 119°]", "Si": "4 Te at 2.47 to 2.62 Å [SiTe₄ tetrahedron, angles 98 to 118°]", "Te1": "1 Si at 2.62 Å, 1 Sn at 2.82 Å (Si–Te–Sn 86°) and 4 Rb at 3.79 to 4.20 Å", "Te2 and Te6": "1 Si at 2.47 to 2.48 Å and 5 Rb at 3.61 to 3.89 Å", "Te3 and Te5": "1 Sn at 2.69 Å and 5 Rb at 3.62 to 3.81 Å", "Te4": "1 Si at 2.58 Å, 1 Sn at 2.83 Å (Si–Te–Sn 87°) and 3 Rb (1 at 3.67, 1 at 3.75 and 1 at 4.12 Å)"}, "shortest_distances_of_other_pairs_Å": {"Sn–Si": 3.73}, "lowest_mixture_of_other_formulas": [{"formula": "Rb2SnTe3", "space_group": "Cmce", "share_of_atoms": 0.375, "formation_energy_eV_per_atom": -0.848, "structure_is_by_analogy": true}, {"formula": "Rb2SiTe4", "space_group": "P2_1/c", "share_of_atoms": 0.292, "formation_energy_eV_per_atom": -0.715, "structure_is_by_analogy": true}, {"formula": "Rb3SiTe3", "space_group": "C2/m", "share_of_atoms": 0.292, "formation_energy_eV_per_atom": -0.982, "structure_is_by_analogy": true}, {"formula": "SnTe", "space_group": "Fm-3m", "share_of_atoms": 0.042, "formation_energy_eV_per_atom": -0.283, "structure_is_from": "the Materials Project"}], "energy_above_that_mixture_meV_per_atom": 18}, "structure": {"cell": {"a": 7.474, "b": 8.047, "c": 9.52, "alpha": 73.67, "beta": 73.2, "gamma": 67.24}, "sites": [["Rb", "1a", 0, 0, 0], ["Rb", "1a", 0.2472, 0.3356, 0.2078], ["Rb", "1a", 0.4646, 0.7366, 0.4315], ["Rb", "1a", 0.729, 0.0559, 0.6376], ["Sn", "1a", 0.7217, 0.5894, 0.0048], ["Si", "1a", 1.0062, 0.4723, 0.6329], ["Te", "1a", 0.1026, 0.5726, 0.8325], ["Te", "1a", 0.2067, 0.1532, 0.6057], ["Te", "1a", 0.5083, 0.9396, 0.0315], ["Te", "1a", 0.6536, 0.4778, 0.7733], ["Te", "1a", 0.7318, 0.3244, 0.252], ["Te", "1a", 0.9913, 0.7142, 0.4042]], "relaxed_in": "r²SCAN+rVV10", "before_relaxation": {"source": "a calculated one from the Open Quantum Materials Database", "space_group": "P1", "cell": {"a": 7.589, "b": 8.301, "c": 9.833, "alpha": 75.15, "beta": 73.28, "gamma": 67.3}, "sites": [["Rb", "1a", 0, 0, 0], ["Rb", "1a", 0.2264, 0.3334, 0.2248], ["Rb", "1a", 0.4692, 0.7297, 0.4298], ["Rb", "1a", 0.699, 0.0625, 0.6492], ["Sn", "1a", 0.7101, 0.5872, 0.0086], ["Si", "1a", 0.9882, 0.4738, 0.6461], ["Te", "1a", 0.0911, 0.5615, 0.8435], ["Te", "1a", 0.1773, 0.1605, 0.6121], ["Te", "1a", 0.5077, 0.9309, 0.0421], ["Te", "1a", 0.6338, 0.489, 0.7781], ["Te", "1a", 0.7173, 0.329, 0.2447], ["Te", "1a", 0.9849, 0.7073, 0.4276]]}}, "notes_on_the_results": {"notes": ["DFT reaches this structure both by itself and after a learned potential has taken the relaxation's first steps. No distortion of lower symmetry was looked for, except any that an order of spins or orbitals brings, so the crystal may be unstable against one.", "Through its 4 Te, Sn shares an edge with 1 Si. Through its 4 Te, Si shares an edge with 1 Sn. That count leaves out Rb.", "The formation energy is relative to bcc Rb, grey Sn, diamond Si and trigonal Te.", "No moments survive from a start with parallel spins.", "The band gap is indirect, from Γ to a point near k = (0.17, 0.5, 0). The least direct gap lies at a point near k = (−0.03, 0.38, 0.08). Here k is in the reciprocal axes of the conventional cell."], "on_the_method": {"known_error": "On compounds with a large volume per atom in our tests, it missed measured formation enthalpies by 0.06 eV per atom and volumes by 1.7% on average. Its competing phases and elements may have used any of our builds. Put on one zero, their energies agreed within 0.13 meV per atom in nine of ten, but about one magnetic run in fifty ended in another state."}}, "run_times": {"relaxation_and_ground_state": ["The learned potential PET-MAD, first guess at the structure, which DFT may not use (12 atoms): 10 s on 4 vCPUs (Intel Xeon).", "r²SCAN+rVV10 single point, 2 runs (12 atoms, spin-polarised): 13 s (3×3×3 k-mesh) and 19 s (18 k-points) on 16 vCPUs (Intel Xeon).", "r²SCAN+rVV10 single point (12 atoms, 12 k-points): 21 s on 4 vCPUs (Intel Xeon).", "r²SCAN+rVV10 relaxation, 3 runs (12 atoms): from 8 s (12 k-points, 7 steps) to 47 s (3×3×3 k-mesh, 9 steps) on 16 vCPUs, summing to 85 s.", "r²SCAN+rVV10 single point with band energies, 4 runs (12 atoms, 3×3×3 k-mesh): from 6 s (bands at 15 k-points) to 41 s (bands at 93 k-points) on 16 vCPUs, summing to 75 s.", "r²SCAN+rVV10+SOC single point with band energies (12 atoms, 12 k-points, bands at 15 k-points): 13 s on 16 vCPUs (AMD EPYC).", "Together these used 57 vCPU-minutes."]}}